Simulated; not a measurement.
{"formula": "Sc6Ru5Zn", "space_group": "Immm", "property": "electric field gradients and quadrupole couplings", "method": {"name": "r²SCAN", "program": "dft", "known_error": "In our tests on 74 crystals, 83 quadrupole couplings of various elements lay typically 10% from the measured ones, and within 25% four times in five, though small ones can be far off."}, "notes": ["The gradients are for atoms at rest. Vzz is the tensor's principal value of largest size. A coupling is the size of eQVzz/h, for the isotope's tabulated quadrupole moment Q (Stone, IAEA, INDC(NDS)-0833, 2021). A site's number counts its element's sites in the structure's order."], "caution": "Some of these results are doubtful; see the notes after them.", "values": {"sites": {"Sc1": {"Vzz_1e21_V_per_m2": 1.18, "asymmetry": 0.47, "Vzz_axis": "along a", "isotope": "45Sc", "quadrupole_coupling_size_MHz": 6.29, "highest_NQR_line_MHz": 1.32}, "Sc2": {"Vzz_1e21_V_per_m2": 0.91, "asymmetry": 0.26, "Vzz_axis": "along its bonds to Ru and Zn", "isotope": "45Sc", "quadrupole_coupling_size_MHz": 4.82, "highest_NQR_line_MHz": 1.03}, "Ru1": {"Vzz_1e21_V_per_m2": 8.18, "asymmetry": 0.22, "isotope": "101Ru", "quadrupole_coupling_size_MHz": 91.0, "highest_NQR_line_MHz": 27.0}, "Ru2": {"Vzz_1e21_V_per_m2": 0.81, "asymmetry": 0.84, "isotope": "101Ru", "quadrupole_coupling_size_MHz": 9.0, "highest_NQR_line_MHz": 2.44}, "Ru3": {"Vzz_1e21_V_per_m2": -3.12, "asymmetry": 0.76, "isotope": "101Ru", "quadrupole_coupling_size_MHz": 34.7, "highest_NQR_line_MHz": 9.54}, "Zn": {"Vzz_1e21_V_per_m2": 1.8, "asymmetry": 0.18, "isotope": "67Zn", "quadrupole_coupling_size_MHz": 5.31, "highest_NQR_line_MHz": 1.58}}}, "structure": {"cell": {"a": 4.549, "b": 6.442, "c": 13.559}, "sites": [["Sc", "4g", 0, 0.2379, 0], ["Sc", "8l", 0, 0.2564, 0.329], ["Ru", "2b", 0, 0.5, 0.5], ["Ru", "4i", 0, 0, 0.1671], ["Ru", "4j", 0.5, 0, 0.3374], ["Zn", "2c", 0.5, 0.5, 0]], "relaxed_in": "r²SCAN", "starting_structure": "a calculated one from the Alexandria database"}, "ground_state": {"method": "r²SCAN", "program": "dft", "energy_above_hull_meV_per_atom": 0, "magnetic_order": "none"}, "notes_on_the_results": {"notes": ["At Ru1, Ru2, Ru3 and Zn, a coarser mesh of k-points may change the gradient by up to a quarter, or by 0.04 × 10²¹ V/m² where it is small.", "Where the asymmetry is near 1, Vzz's sign and axis say little."]}, "run_times": {"this_property": ["r²SCAN single point with electric field gradients, 2 runs (12 atoms): 13 s (480 k-points) and 16 s (960 k-points) on 16 vCPUs (AMD EPYC)."]}}